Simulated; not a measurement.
{"formula": "Ba2Cu3O6", "space_group": "P2/m", "property": "effective masses", "method": {"name": "r²SCAN without spin–orbit coupling or phonons, as the bare bands' conductivity masses, averaged over each edge's carriers at 300 K", "program": "The DFT code and BoltzTraP2 26.3.1", "known_error": "We have no test on magnets or on bands as narrow as its holes', whose masses depend strongly on the functional, and whose real carriers often hop as small polarons."}, "notes": ["A carrier's mass is the harmonic mean over directions.", "The distance to the next band is the least at one k-point, among the states within 0.1 eV of the edge.", "The moments are held in their order, which a real crystal may have lost at 300 K. Another order, even of nearly the same energy, can halve or double a heavy mass.", "Values are capped at 50 mₑ. A heavier mass is only rough, and the interpolation's noise can make it far too light.", "Coordinates of k are in the reciprocal axes of the conventional cell.", "The remaining notes are on the crystal's structure and ground state.", "r²SCAN can choose the wrong magnetic order, or give one to a crystal that really has none."], "caution": "Some of these results are doubtful; see the notes after them.", "structure": {"cell": {"a": 8.202, "b": 7.403, "c": 12.619, "beta": 115.54}, "sites": [["Ba", "2m", 0.0965, 0, 0.2472], ["Ba", "2m", 0.4594, 0, 0.7503], ["Ba", "2n", 0.2007, 0.5, 0.7465], ["Ba", "2n", 0.2386, 0.5, 0.2492], ["Cu", "2i", 0, 0.2497, 0], ["Cu", "2k", 0, 0.2555, 0.5], ["Cu", "4o", 0.3354, 0.248, 0.5], ["Cu", "4o", 0.3337, 0.2516, 0.0003], ["O", "4o", 0.1034, 0.2695, 0.3877], ["O", "4o", 0.1002, 0.2641, 0.8886], ["O", "4o", 0.2472, 0.2548, 0.6088], ["O", "4o", 0.248, 0.2348, 0.1119], ["O", "4o", 0.4287, 0.2528, 0.8932], ["O", "4o", 0.4274, 0.2302, 0.3908]], "relaxed_in": "r²SCAN", "starting_structure": "a calculated one from the Materials Project"}, "values": {"electron_mass_mₑ": 2.1, "electron_masses_by_direction_mₑ": {"at 7° from c": 1.0, "at 7° from the normal to the bc plane": 4.2, "along b": 6.3}, "electron_density_of_states_mass_mₑ": 2.4, "effective_density_of_conduction_states_at_300_K_per_cm3": 9.3e+19, "conduction_bottom_at": "zone-boundary point k = (0, 0.5, 0)", "distance_to_the_next_conduction_band_of_its_spin_eV": 0.09, "hole_mass_mₑ": 4.2, "hole_masses_by_direction_mₑ": {"at 10° from [101]": 1.8, "at 16° from [10−1]": 6.5, "along b": "over 50"}, "hole_density_of_states_mass_mₑ": 5.2, "effective_density_of_valence_states_at_300_K_per_cm3": 3e+20, "valence_top_at": "Γ", "distance_to_the_next_valence_band_of_its_spin_eV": 0.0}, "ground_state": {"method": "r²SCAN", "program": "dft", "energy_above_hull_meV_per_atom": 0, "magnetic_order": "antiferromagnetic"}, "notes_on_the_results": {"notes": ["Holes, whose edge lies at Γ: 1.80 mₑ at 10° from [101], 6.55 at 16° from [10−1] and 96 along b, with a harmonic mean of 4.17. Their density-of-states mass, with all bands and valleys, is 5.19 mₑ. At the edge's own wavevector, the next band of its spin lies 0.19 eV lower. Among the states within 0.1 eV of the edge, that vertical distance falls to zero.", "The gap of these bands, 0.16 eV, is well under HSE06's, 1.66, but HSE06 can overstate the gaps of such compounds, so either may be the nearer.", "The real crystal may be a metal, without these band edges.", "The remaining notes are on the crystal's structure and ground state.", "The crystal's relaxation moved far from the starting structure.", "Without a U, the gap in r²SCAN of a compound with moments on an open d shell can be several times too narrow."]}, "run_times": {"this_property": ["r²SCAN single point with band energies, 8 runs (44 atoms, 60 k-points, spin-polarised): from 2.0 min (bands at 28 k-points) to 8.0 min (bands at 160 k-points) on 16 vCPUs (AMD EPYC), summing to 43 min.", "BoltzTraP2, band interpolation and Boltzmann transport (44 atoms, 14 bands, 451 irreducible k-points): 6 s on 4 vCPUs (Intel Xeon).", "Together these used 11 vCPU-hours."]}}